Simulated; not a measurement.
{"formula": "Ba2Pd3PtGa4", "space_group": "P-4m2", "property": "relaxed structure and formation energy", "method": {"name": "r²SCAN", "program": "dft", "known_error": "On alloys and other crystals with few anions or none in our tests, it missed measured formation enthalpies by 0.05 eV per atom and volumes by 1.5% on average. Its competing phases and elements may have used any of our builds. Put on one zero, their energies agreed within 0.13 meV per atom in nine of ten, but about one magnetic run in fifty ended in another state."}, "notes": ["A learned potential took the relaxation's first steps, and DFT finished it. No distortion of lower symmetry was looked for, except any that an order of spins or orbitals brings, so the crystal may be unstable against one.", "The values with spin–orbit coupling rest on a further run, with no atom moved. All the others leave it out.", "The hull is built from a list of measured and predicted phases of these elements, in the same method. Most of those were relaxed by a learned potential and then loosely by DFT, which in a few left the potential's cell as it was.", "In our tests the cohesive energies of 22 transition metals missed by 0.4 eV per atom on average, and a compound carries its elements' errors in proportion.", "The states at the Fermi level are averaged over about 0.1 eV.", "A label such as Pd1 counts that element's sites, in the structure's order.", "The formation energy is relative to bcc Ba, fcc Pd (ferromagnetic in r²SCAN, unlike the real metal; the moments lower that metal by about 10 meV per Pd atom), fcc Pt and α-Ga.", "Our list of phases has no other structure of this formula, so none was compared."], "values": {"formation_energy_eV_per_atom": -0.738, "energy_above_hull_meV_per_atom": 47, "cohesive_energy_eV_per_atom": 4.08, "band_gap_eV": 0.0, "states_at_fermi_level_per_eV_per_atom": 0.52, "unenhanced_sommerfeld_coefficient_mJ_per_K2_per_mol_of_atoms": 1.24, "density_g_per_cm3": 8.35, "volume_Å3_per_atom": 21.23, "magnetic_order": "none", "formation_energy_with_spin_orbit_eV_per_atom": -0.728, "band_gap_with_spin_orbit_eV": 0.0, "states_at_fermi_level_with_spin_orbit_per_eV_per_atom": 0.53, "dimensions_of_bonding": 3, "is_polar": false, "nearest_neighbours_Å": {"Pd–Ga": 2.55, "Pt–Ga": 2.55, "Ba–Pd": 3.43}, "neighbours": {"Ba": "6 Pd (2 at 3.43 and 4 at 3.45 Å), 2 Pt at 3.43 Å and 8 Ga (4 at 3.47 and 4 at 3.48 Å)", "Pd1": "4 Ga at 2.55 Å, 4 Pt at 3.18 Å and 4 Ba at 3.43 Å", "Pd2": "5 Ga (4 at 2.60 and 1 at 2.73 Å) and 4 Ba at 3.45 Å", "Pt": "4 Ga at 2.55 Å, 4 Pd at 3.18 Å and 4 Ba at 3.43 Å", "Ga1 and Ga2": "4 Pd at 2.60 Å, 4 Ga at 3.18 Å and 4 Ba at 3.48 Å", "Ga3": "3 Pd (2 at 2.55 and 1 at 2.73 Å), 2 Pt at 2.55 Å and 4 Ba at 3.47 Å"}, "lowest_mixture_of_other_formulas": [{"formula": "BaPd2Ga2", "space_group": "P2_1/c", "share_of_atoms": 0.75, "formation_energy_eV_per_atom": -0.739, "structure_is_by_analogy": true}, {"formula": "BaPt2Ga2", "space_group": "P2_1/c", "share_of_atoms": 0.25, "formation_energy_eV_per_atom": -0.92, "structure_is_from": "the Materials Project"}], "energy_above_that_mixture_meV_per_atom": 47}, "structure": {"cell": {"a": 4.498, "c": 10.496}, "sites": [["Ba", "2g", 0, 0.5, 0.2466], ["Pd", "1a", 0, 0, 0], ["Pd", "2g", 0, 0.5, 0.6249], ["Pt", "1b", 0.5, 0.5, 0], ["Ga", "1c", 0.5, 0.5, 0.5], ["Ga", "1d", 0, 0, 0.5], ["Ga", "2g", 0, 0.5, 0.8847]], "relaxed_in": "r²SCAN", "before_relaxation": {"source": "a calculated one from the Alexandria database", "space_group": "P-4m2", "cell": {"a": 4.54, "c": 10.572}, "sites": [["Ba", "2g", 0, 0.5, 0.2459], ["Pd", "1a", 0, 0, 0], ["Pd", "2g", 0, 0.5, 0.6249], ["Pt", "1b", 0.5, 0.5, 0], ["Ga", "1c", 0.5, 0.5, 0.5], ["Ga", "1d", 0, 0, 0.5], ["Ga", "2g", 0, 0.5, 0.8832]]}}, "notes_on_the_results": {"notes": ["No lower state came from starting with parallel spins."]}, "run_times": {"relaxation_and_ground_state": ["The learned potential PET-MAD, first guess at the structure, which DFT may not use (10 atoms): 11 s on 4 vCPUs (AMD EPYC).", "r²SCAN single point, 5 runs (10 atoms): from 11 s (144 k-points, light settings) to 31 s (432 k-points) on 4 vCPUs (AMD EPYC), summing to 1.9 min.", "r²SCAN relaxation, 2 runs (10 atoms): 15 s (192 k-points, 6 steps) and 19 s (432 k-points, 5 steps) on 16 vCPUs (AMD EPYC).", "r²SCAN single point with band energies (10 atoms, 216 k-points, bands at 121 k-points): 41 s on 16 vCPUs (Intel Xeon).", "r²SCAN single point with density of states (10 atoms, 147 k-points, 1,176-point k-mesh for the density of states): 18 s on 16 vCPUs (AMD EPYC).", "r²SCAN+SOC single point with density of states (10 atoms, 147 k-points, 1,176-point k-mesh for the density of states): 53 s on 16 vCPUs (AMD EPYC).", "Together these used 47 vCPU-minutes."]}}